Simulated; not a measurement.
{"formula": "TeSe2", "space_group": "P2", "property": "relaxed structure and formation energy", "method": {"name": "r²SCAN+rVV10", "program": "dft", "known_error": "On crystals of molecules or chains in our tests, it missed measured formation enthalpies by 0.07 eV per atom and volumes by 3% on average. Its competing phases and elements may have used any of our builds. Put on one zero, their energies agreed within 0.13 meV per atom in nine of ten, but about one magnetic run in fifty ended in another state."}, "notes": ["A learned potential took the relaxation's first steps, and DFT finished it. No distortion of lower symmetry was looked for, except any that an order of spins or orbitals brings, so the crystal may be unstable against one.", "The values with spin–orbit coupling rest on a further run, with no atom moved. All the others leave it out.", "The hull is built from a list of measured and predicted phases of these elements, in the same method. Most of those were relaxed by a learned potential and then loosely by DFT, which in a few left the potential's cell as it was.", "A label such as Se1 counts that element's sites, in the structure's order.", "The formation energy is relative to trigonal Te and trigonal Se.", "With spin–orbit coupling a gap in r²SCAN+rVV10 is usually too narrow, so it needn't be nearer the real one than the gap without."], "caution": "Some of these results are doubtful; see the notes after them.", "values": {"formation_energy_eV_per_atom": 0.016, "energy_above_hull_meV_per_atom": 30, "cohesive_energy_eV_per_atom": 2.62, "band_gap_eV": 0.49, "gap_is_direct": false, "least_direct_gap_eV": 0.62, "density_g_per_cm3": 5.41, "volume_Å3_per_atom": 29.23, "magnetic_order": "none", "formation_energy_with_spin_orbit_eV_per_atom": 0.016, "band_gap_with_spin_orbit_eV": 0.37, "least_direct_gap_with_spin_orbit_eV": 0.48, "dimensions_of_bonding": 1, "is_polar": true, "nearest_neighbours_Å": {"Se–Se": 2.43, "Te–Se": 2.6}, "neighbours": {"Te": "1 Se at 2.60 Å and 1 Te at 2.76 Å (Se–Te–Te 99°)", "Se1": "2 Te at 2.60 Å (102° apart)", "Se2": "2 Se at 2.43 Å (107° apart)", "Se3": "2 Se at 2.43 and 2.44 Å (107° apart)"}, "lowest_mixture_of_other_formulas": [{"formula": "TeSe", "space_group": "P1", "share_of_atoms": 0.667, "formation_energy_eV_per_atom": -0.015, "structure_is_from": "the Materials Project"}, {"formula": "Se", "share_of_atoms": 0.333}], "energy_above_that_mixture_meV_per_atom": 26}, "structure": {"cell": {"a": 5.321, "b": 4.374, "c": 7.537, "beta": 90.73}, "sites": [["Te", "2e", 0.3282, 0, 0.1357], ["Se", "1a", 0, 0.6249, 0], ["Se", "1b", 0, 0.1876, 0.5], ["Se", "2e", 0.334, 0.5198, 0.61]], "relaxed_in": "r²SCAN+rVV10", "before_relaxation": {"source": "a calculated one from the Alexandria database", "space_group": "P1", "cell": {"a": 4.376, "b": 5.273, "c": 9.188, "alpha": 74.32, "beta": 86.65, "gamma": 89.17}, "sites": [["Te", "1a", 0, 0, 0], ["Te", "1a", 0.0546, 0.454, 0.7624], ["Se", "1a", 0.4054, 0.7238, 0.8856], ["Se", "1a", 0.4364, 0.8186, 0.4129], ["Se", "1a", 0.4537, 0.2401, 0.2204], ["Se", "1a", 0.7742, 0.5201, 0.3275]]}}, "notes_on_the_results": {"notes": ["With a gap as narrow as this crystal's, r²SCAN+rVV10 can put the wrong valley lowest, as it does in Ge.", "The crystal's relaxation moved far from the starting structure.", "The crystal's relaxation began in space group P1 with 6 atoms in the primitive cell, and ended within 0.03 Å of the higher symmetry of space group P2.", "The strongest bonds, judged by their lengths, form chains, and the shortest contact between those is Te–Se at 3.35 Å.", "The crystal lies 30 meV per atom above another structure of this formula, one from the Materials Project in space group C2. That structure has a formation energy of −0.014 eV per atom and 28.5 Å³ per atom, and is listed with 3 atoms in its primitive cell. On its own mesh of k-points, that structure's gap is 1.0 eV in r²SCAN+rVV10.", "No moments survive from a start with parallel spins.", "The band gap is indirect, from a point near k = (0.4, 0.5, −0.2) to a point near k = (0.5, 0.34, 0). The least direct gap lies at a point near k = (0.5, 0.32, 0). Here k is in the reciprocal axes of the conventional cell.", "In r²SCAN+rVV10, a gap as narrow as this crystal's is often half the real one, or less."]}, "run_times": {"relaxation_and_ground_state": ["The learned potential PET-MAD, first guess at the structure, which DFT may not use (6 atoms): 12 s on 4 vCPUs (AMD EPYC).", "r²SCAN+rVV10 single point, 2 runs (6 atoms): 8 s (72 k-points) and 20 s (48 k-points, spin-polarised) on 4 vCPUs (AMD EPYC).", "r²SCAN+rVV10 relaxation, 3 runs (6 atoms): from 17 s (112 k-points, 7 steps) to 27 s (96 k-points, 14 steps) on 16 vCPUs (AMD EPYC), summing to 63 s.", "r²SCAN+rVV10 single point with band energies, 2 runs (6 atoms, 120 k-points): 9 s (bands at 99 k-points) and 13 s (bands at 336 k-points) on 16 vCPUs (AMD EPYC).", "r²SCAN+rVV10 single point with band energies, 2 runs (6 atoms, 120 k-points): 15 s (bands at 15 k-points) and 19 s (bands at 60 k-points) on 4 vCPUs (AMD EPYC).", "r²SCAN+rVV10+SOC single point with band energies, 2 runs (6 atoms, 72 k-points): 15 s (bands at 16 k-points) and 29 s (with a search for the band edges over many further k-points) on 16 vCPUs (AMD EPYC).", "Together these used 39 vCPU-minutes."]}}